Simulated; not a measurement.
{"material": "La3Tl5", "space_group": "Cmcm (63)", "method": "Plane-wave PAW DFT in our DFT code, on a perfect, fully ordered crystal, which may really be disordered, or stable only at another pressure or temperature. The main method, r²SCAN, relaxed it at 0 K within its space group, and searched its primitive cell for a lower electronic or magnetic state. Its Fermi surface is in r²SCAN, PBEsol, LAK (the meta-GGA of Lebeda, Aschebrock and Kümmel), HSE06 and r²SCAN with spin–orbit coupling, all from that structure and any moments, with no further search. Spin–orbit coupling is left out unless it's named. The interpolated bands were cut into sheets at a row of energies, for a thermal mean at 295 K, and Chambers's formula was summed over the electrons' semiclassical orbits on them, without magnetic breakdown. Except in any section on phonons, the scattering isn't calculated. Every state is assumed to have either the same mean free path λ or the same relaxation time, whose size then cancels from the weak-field Hall coefficient. In r²SCAN, PBEsol, LAK, HSE06 and r²SCAN with spin–orbit coupling the sheets are the program's coarser ones, since the run with the usual ones failed. The Hall tensors for assumed scattering in r²SCAN, PBEsol, LAK, HSE06 and r²SCAN with spin–orbit coupling, at 295 K, and any bands' parts of them, come instead from further runs, in which our own code summed the weak-field limit of Chambers's formula over the sheets' triangles, with no orbits. Those sheets were cut at the usual accuracy.", "definitions": "The Hall tensor R is that of E = (R B) × J, and is negative for electrons. Its mean is a third of its trace. The Hall density is 1/|eR|, from that mean, and counts the carriers only for a single round pocket. ρλ is the resistivity times an equal path, and its mean is that of the mean conductivity. The Hall mobility is the size of the mean R over the mean resistivity, so in an anisotropic metal it mixes directions. It's left out where the anisotropy is extreme, or puts it above the mobility for every choice of axes. The ballistic conductance is per area of the named plane. x lies along a, y in the plane of a and b, and z at right angles to both.", "tests": "Our tests, as shares of a Hall tensor's largest component (or of 0.5e-10 m³/C, if that is more), for assumed scattering: in the main method, finer meshes and sheets moved about 4,000 metals' tensors at 0 K by a median 0.3%, about one in 100 by over 10%, and the worst by 56%. Our own sum over the triangles stands in for the orbits where the usual sheets failed, where ρλ differs over tenfold between directions, or where the tensors at 0 and 295 K lie very far apart. In PBEsol, VASP with BoltzTraP2 repeated 131 cells of up to 8 atoms within a median 2.5% for equal paths and 5% for equal times, though a tenth were over about 20% off, and the worst 73%. The finer settings moved the mean transverse magnetoresistance at 100 T nm by a median 0.3% of itself and up to 20%, where it's over 0.001%. HSE06's k-mesh is twice as coarse as the others', and neither it nor the phonons' meshes were tested.", "lab_check": "Our Hall coefficients missed their lab check, which was fixed beforehand for equal paths. In 15 nonmagnetic compounds at room temperature, two of them silicides and none an aluminide, the main method's differed from the measured ones by a median 59%, with one sign wrong, and 5 of 14 elements' signs were wrong too. For equal times the compounds' differed by 57%, with no sign wrong. With the phonons' own scattering they differed by 39%, with no sign wrong, in the 14 that gave a value. Most of the measurements are of films or were read off figures, and three doubtful ones were left out. Other studies of three of our worst misses, which we looked for only afterwards, differ from those used by up to tenfold and lie nearer to ours, so these figures may overstate our errors up to twofold.", "series": ["The La–Tl system: Hall coefficients", "Crystals in Cmcm with 2+4+4 Tl and 2+4 X in the primitive cell: Hall coefficients"], "doubts": ["Some of these results are doubtful; see the notes after them."], "with_the_phonons'_scattering": "Its phonons weren't calculated, so its stability is unchecked too.", "Hall_coefficient_at_295_K_for_assumed_scattering_1e-10_m3_C": {"r²SCAN": {"equal_mean_free_paths": {"field along a": -6.01, "field along b": -3.34, "field along c": -0.498, "mean": -3.28}, "equal_relaxation_times": {"field along a": -2.96, "field along b": -4.95, "field along c": -7.76, "mean": -5.22}}, "PBEsol": {"equal_mean_free_paths": {"field along a": -4.45, "field along b": -1.13, "field along c": 0.718, "mean": -1.62}, "equal_relaxation_times": {"field along a": -3.29, "field along b": -4.75, "field along c": -6.88, "mean": -4.97}}, "LAK": {"equal_mean_free_paths": {"field along a": -5.73, "field along b": -1.98, "field along c": -1.43, "mean": -3.05}, "equal_relaxation_times": {"field along a": -3.31, "field along b": -5.22, "field along c": -8.48, "mean": -5.67}}, "HSE06": {"equal_mean_free_paths": {"field along a": -5.68, "field along b": -1.67, "field along c": -0.118, "mean": -2.49}, "equal_relaxation_times": {"field along a": -3.29, "field along b": -6.3, "field along c": -8.22, "mean": -5.94}}, "r²SCAN with spin–orbit coupling": {"equal_mean_free_paths": {"field along a": -8.85, "field along b": -8.88, "field along c": 3.02, "mean": -4.9}, "equal_relaxation_times": {"field along a": -1.42, "field along b": -7.03, "field along c": 0.34, "mean": -2.7}}}, "its_mean_for_equal_paths": {"sign": "All 5 methods with a value have it negative, though they share that assumption.", "range_across_methods_1e-10_m3_C": 3.28, "as_percent_of_their_mean_size": 110.0}, "from_that_mean": {"r²SCAN": {"sign": "as of electrons", "Hall_density_1e22_per_cm3": 1.9, "Hall_density_per_atom": 0.574, "Hall_mobility_for_each_nm_of_path_cm2_V_s": 1.02}, "PBEsol": {"sign": "as of electrons", "Hall_density_1e22_per_cm3": 3.85, "Hall_density_per_atom": 1.16, "Hall_mobility_for_each_nm_of_path_cm2_V_s": 0.538}, "LAK": {"sign": "as of electrons", "Hall_density_1e22_per_cm3": 2.05, "Hall_density_per_atom": 0.619, "Hall_mobility_for_each_nm_of_path_cm2_V_s": 0.961}, "HSE06": {"sign": "as of electrons", "Hall_density_1e22_per_cm3": 2.51, "Hall_density_per_atom": 0.757, "Hall_mobility_for_each_nm_of_path_cm2_V_s": 0.798}, "r²SCAN with spin–orbit coupling": {"sign": "as of electrons", "Hall_density_1e22_per_cm3": 1.27, "Hall_density_per_atom": 0.384, "Hall_mobility_for_each_nm_of_path_cm2_V_s": 1.25}}, "by_band_in_r²SCAN_for_equal_paths": {"about": "The bands near the Fermi level, upwards in energy, but for those with next to no part. Two that a screw axis sticks together on a face of the zone count as one.", "bands": [{"percent_of_the_conductivity": 3.0, "part_of_the_mean_Hall_coefficient_1e-10_m3_C": 1.92}, {"percent_of_the_conductivity": 42.7, "part_of_the_mean_Hall_coefficient_1e-10_m3_C": 9.04}, {"percent_of_the_conductivity": 54.3, "part_of_the_mean_Hall_coefficient_1e-10_m3_C": -14.2}]}, "magnetoresistance": {"about": "The rise of the resistivity in a field, in % and to no finer than 0.001, for equal paths. It depends only on the field times the path. A mean is over fields and currents along x, y and z. These values have no lab check.", "transverse_mean": {"r²SCAN": {"100 T nm": 4.6, "1000 T nm": 89.0}, "PBEsol": {"100 T nm": 4.7, "1000 T nm": 91.0}, "LAK": {"100 T nm": 4.7, "1000 T nm": 89.0}, "HSE06": {"100 T nm": 4.6, "1000 T nm": 88.0}, "r²SCAN with spin–orbit coupling": {"100 T nm": 3.5, "1000 T nm": 80.0}}, "longitudinal_mean": {"r²SCAN": {"100 T nm": 2.0, "1000 T nm": 26.0}, "PBEsol": {"100 T nm": 2.0, "1000 T nm": 25.0}, "LAK": {"100 T nm": 1.9, "1000 T nm": 26.0}, "HSE06": {"100 T nm": 1.8, "1000 T nm": 24.0}, "r²SCAN with spin–orbit coupling": {"100 T nm": 1.2, "1000 T nm": 19.0}}, "in_r²SCAN_at_100_T_nm": {"field along x": {"current along x": 1.7, "current along y": 3.5, "current along z": 3.8}, "field along y": {"current along x": 5.1, "current along y": 2.0, "current along z": 5.4}, "field along z": {"current along x": 4.4, "current along y": 5.2, "current along z": 2.2}}}, "Fermi_surface": {"r²SCAN": {"rho_lambda_1e-16_ohm_m2": {"along a": 30.7, "along b": 35.7, "along c": 30.7, "mean": 32.2}, "mean_speed_1e5_m_s": 3.53, "ballistic_conductance_1e15_S_m2": {"(001)": 0.232, "(100)": 0.245, "(010)": 0.211, "(110)": 0.226, "(101)": 0.236, "(011)": 0.235, "(111)": 0.229}}, "PBEsol": {"rho_lambda_1e-16_ohm_m2": {"along a": 29.5, "along b": 34.9, "along c": 26.9, "mean": 30.1}, "mean_speed_1e5_m_s": 3.16, "ballistic_conductance_1e15_S_m2": {"(001)": 0.261, "(100)": 0.256, "(010)": 0.219, "(110)": 0.237, "(101)": 0.255, "(011)": 0.25, "(111)": 0.245}}, "LAK": {"rho_lambda_1e-16_ohm_m2": {"along a": 30.6, "along b": 36.2, "along c": 29.1, "mean": 31.7}, "mean_speed_1e5_m_s": 3.59, "ballistic_conductance_1e15_S_m2": {"(001)": 0.243, "(100)": 0.247, "(010)": 0.211, "(110)": 0.227, "(101)": 0.241, "(011)": 0.238, "(111)": 0.232}}, "HSE06": {"rho_lambda_1e-16_ohm_m2": {"along a": 29.2, "along b": 37.5, "along c": 28.3, "mean": 31.2}, "mean_speed_1e5_m_s": 4.12, "ballistic_conductance_1e15_S_m2": {"(001)": 0.249, "(100)": 0.255, "(010)": 0.206, "(110)": 0.229, "(101)": 0.248, "(011)": 0.238, "(111)": 0.235}}, "r²SCAN with spin–orbit coupling": {"rho_lambda_1e-16_ohm_m2": {"along a": 37.3, "along b": 39.3, "along c": 41.2, "mean": 39.2}, "mean_speed_1e5_m_s": 2.73, "ballistic_conductance_1e15_S_m2": {"(001)": 0.178, "(100)": 0.198, "(010)": 0.183, "(110)": 0.193, "(101)": 0.189, "(011)": 0.196, "(111)": 0.193}}}, "at_0_K": {"Hall_coefficient_1e-10_m3_C": {"r²SCAN": {"equal_mean_free_paths": {"field along a": -4.89, "field along b": -7.64, "field along c": -3.0, "mean": -5.18}, "equal_relaxation_times": {"field along a": -1.09, "field along b": -6.74, "field along c": -9.02, "mean": -5.62}}}, "largest_change_of_a_component_with_finer_meshes_and_sheets_in_r²SCAN": {"equal_mean_free_paths": {"1e-10_m3_C": 0.046, "percent_of_the_largest_component": 0.6}, "equal_relaxation_times": {"1e-10_m3_C": 0.038, "percent_of_the_largest_component": 0.4}}}, "copper_calculated_likewise": {"Hall_coefficient_at_295_K_1e-10_m3_C": {"with_the_phonons'_scattering": {"r²SCAN": -0.399, "PBEsol": -0.389, "RPBE": -0.477}, "equal_mean_free_paths": {"r²SCAN": -0.357, "PBEsol": -0.358, "LAK": -0.35, "HSE06": -0.375}, "equal_relaxation_times": {"r²SCAN": -0.452, "PBEsol": -0.453, "LAK": -0.444, "HSE06": -0.472}}, "transverse_magnetoresistance_at_100_T_nm_percent": {"r²SCAN": 0.027, "PBEsol": 0.027, "LAK": 0.027, "HSE06": 0.028}}, "structure_in_r²SCAN": {"conventional_cell": {"lengths_A": [10.546, 8.5159, 10.7577], "angles_deg": [90.0, 90.0, 90.0]}, "primitive_vectors_A": [[5.273, -4.258, 0.0], [5.273, 4.258, 0.0], [0.0, 0.0, 10.7577]], "fractional_sites": [["La", 0.8692, 0.1308, 0.25], ["La", 0.1308, 0.8692, 0.75], ["La", 0.2964, 0.2964, 0.0], ["La", 0.7036, 0.7036, 0.5], ["La", 0.7036, 0.7036, 0.0], ["La", 0.2964, 0.2964, 0.5], ["Tl", 0.4884, 0.5116, 0.25], ["Tl", 0.5116, 0.4884, 0.75], ["Tl", 0.8055, 0.1945, 0.5481], ["Tl", 0.1945, 0.8055, 0.0481], ["Tl", 0.8055, 0.1945, 0.9519], ["Tl", 0.1945, 0.8055, 0.4519], ["Tl", 0.4248, 0.0024, 0.25], ["Tl", 0.5752, 0.9976, 0.75], ["Tl", 0.9976, 0.5752, 0.25], ["Tl", 0.0024, 0.4248, 0.75]]}, "notes_on_the_results": {"doubts": ["In HSE06 the program warned of a possible lower state, with a gap or unpaired spins, though true metals can get that warning too. None was searched for.", "In r²SCAN its bands' parts of the mean Hall coefficient for equal paths nearly cancel, so unequal scattering could change even its sign."]}, "run_times": ["r²SCAN relaxation of the crystal, with a search for lower electronic states, in our DFT code (16 atoms): 566 s on 32 vCPUs (AMD EPYC 9755).", "r²SCAN Fermi sheets at 295 K, with their orbits in a magnetic field, in our DFT code, in which at least one calculation stopped for want of memory: 1,498 s on 16 vCPUs (Intel Xeon).", "r²SCAN Fermi sheets at 295 K, with their orbits in a magnetic field, in our DFT code (16 atoms): 180 s on 16 vCPUs (Intel Xeon).", "r²SCAN Fermi sheets at 0 K, with their orbits in a magnetic field, in our DFT code, 2 runs (16 atoms): 60 to 190 s each on 16 vCPUs (AMD EPYC, Intel Xeon).", "PBEsol Fermi sheets at 295 K, with their orbits in a magnetic field, in our DFT code, in which at least one calculation stopped for want of memory: 1,442 s on 16 vCPUs (Intel Xeon).", "PBEsol Fermi sheets at 295 K, with their orbits in a magnetic field, in our DFT code (16 atoms): 137 s on 16 vCPUs (Intel Xeon).", "LAK Fermi sheets at 295 K, with their orbits in a magnetic field, in our DFT code, in which at least one calculation stopped for want of memory: 1,856 s on 16 vCPUs (Intel Xeon).", "LAK Fermi sheets at 295 K, with their orbits in a magnetic field, in our DFT code (16 atoms): 124 s on 16 vCPUs (AMD EPYC).", "HSE06 Fermi sheets at 295 K, with their orbits in a magnetic field, in our DFT code, in which at least one calculation stopped for want of memory: 324 s on 16 vCPUs (Intel Xeon).", "HSE06 Fermi sheets at 295 K, with their orbits in a magnetic field, in our DFT code (16 atoms): 131 s on 16 vCPUs (AMD EPYC).", "r²SCAN with spin–orbit coupling Fermi sheets at 295 K, with their orbits in a magnetic field, in our DFT code, in which at least one calculation stopped for want of memory: 1,217 s on 16 vCPUs (AMD EPYC).", "r²SCAN with spin–orbit coupling Fermi sheets at 295 K, with their orbits in a magnetic field, in our DFT code (16 atoms): 247 s on 16 vCPUs (AMD EPYC).", "r²SCAN Fermi sheets at 295 K, for the sum over their triangles, in our DFT code (16 atoms): 1,350 s on 16 vCPUs (Intel Xeon).", "PBEsol Fermi sheets at 295 K, for the sum over their triangles, in our DFT code (16 atoms): 882 s on 16 vCPUs (Intel Xeon).", "LAK Fermi sheets at 295 K, for the sum over their triangles, in our DFT code (16 atoms): 975 s on 16 vCPUs (Intel Xeon).", "HSE06 Fermi sheets at 295 K, for the sum over their triangles, in our DFT code (16 atoms): 954 s on 16 vCPUs (Intel Xeon).", "r²SCAN with spin–orbit coupling Fermi sheets at 295 K, for the sum over their triangles, in our DFT code, in which at least one calculation stopped for want of memory: 467 s on 16 vCPUs (Intel Xeon).", "r²SCAN with spin–orbit coupling Fermi sheets at 295 K, for the sum over their triangles, in our DFT code (16 atoms): 2,673 s on 32 vCPUs (Intel Xeon)."]}